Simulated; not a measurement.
{"formula": "Pb2ZrTiO6", "space_group": "R3m", "property": "a dopant's or impurity's charge states, levels and formation energy", "of": {"defect": "As on Ti's site"}, "series": ["Guests on Ti's site in Pb2ZrTiO6 (R3m)", "As on Ti's site in different crystals"], "results": {"r²SCAN": {"method": {"name": "r²SCAN supercell at one k-point, searched from several starting structures in PBEsol, corrected for its size, and set against HSE06's band edges, with the energies of the states that are stable or nearly so from a larger supercell of 130 atoms", "program": "VASP 6.6.1 for the supercells and the alignment of the band edges, and our DFT code for the host's permittivities, gap in HSE06 and competing phases, with our own scripts for the search, the relaxations and the size correction", "known_error": "As it's run here, 16 levels of single donors were 0.12 eV from measured ones on average, or 39% of their mean depth. It gave no value for 4 more, which may be the harder ones. The tests of the method as it's run here weren't blind: the calculation, and our rules for which values count, were refined after results on those cases had been seen, though nothing was fitted to them. With earlier builds and no larger supercell, a blind test missed our pass mark on 20 donors, whose depths were 0.15 eV from measured ones on average (75% of the mean depth). Formation energies were checked only for 8 interstitial 3d metals in Si, and were 0.43 eV (16%) from measured ones on average, and mostly too low.", "formation_energies": "They are VASP's, all raised by 0.14 eV, which is our DFT code's difference from it on single points at a charge of +1, each with its own elements. That is because VASP's PAW files here are lighter."}, "values": {"host_band_gap_in_HSE06_eV": 3.88, "stable_charges": [1, -1], "transition_levels": [{"charges": "+1/-1", "above_valence_band_eV": 2.6, "below_conduction_band_eV": 1.27}], "formation_energy_with_fermi_level_at_valence_band_top_eV": {"+1": -0.92, "0": 2.33, "-1": 4.29}, "formation_energy_with_fermi_level_in_mid_gap_eV": 1.02, "growth_for_these_energies": {"favours_the_defect": "most", "chemical_potentials_from_elements_at_0_K_eV": {"As": -0.15, "Ti": -5.66}, "in_equilibrium_with": ["the phases into which the crystal would decompose, in its place", "solid PbO from the Materials Project", "solid Pb₂As₂O₅ from the Materials Project", "solid Pb₈O₅(AsO₄)₂ from the Materials Project", "solid PbTiO₃ from the Materials Project"]}}, "bader_charges": {"method": "Bader's partition of r²SCAN's density in our DFT code, on VASP's structures and spins, in units of e. They are usually much smaller than formal charges.", "by_the_cell's_charge": {"+1": {"guest": 2.86, "atom_that_it_replaces": 2.35, "nearest_neighbours": [{"element": "O", "count": 6, "mean_charge": -1.29, "in_the_perfect_crystal": -1.3}]}, "−1": {"guest": 1.85, "atom_that_it_replaces": 2.35, "nearest_neighbours": [{"element": "O", "count": 3, "mean_charge": -1.32, "in_the_perfect_crystal": -1.29}]}}}, "second_code": {"method": "Our DFT code repeated the stable states in r²SCAN as single points on VASP's structures and spins, with its own PAW files and its own energies of the elements. It then searched each for a lower electronic state, with the spin free and the atoms held. The structures, the band edges, any change in a larger supercell and any hydrogen-like estimate are taken from the first calculation, so those aren't checked.", "levels_above_valence_band": {"(+1/−1)": {"VASP_eV": 2.6, "dft_eV": 2.58, "difference_as_percent_of_the_gap": -0.8}}, "formation_energy_from_the_elements_in_mid_gap": {"VASP_eV": 6.38, "dft_eV": 6.53, "difference_as_percent": 2.3}, "search_by_charge": {"+1": "It found no state more than 0.05 eV lower.", "−1": "It found no state more than 0.05 eV lower."}}}, "HSE06": {"method": {"name": "HSE06 supercell at one k-point, with the atoms relaxed from where r²SCAN left them after a search in PBEsol, and corrected for its size, with r²SCAN's changes of energy in a larger supercell of 130 atoms", "program": "Our DFT code, after the semilocal runs in VASP 6.6.1, with our own scripts for the search, the relaxations and the size correction", "known_error": "As it's run here, 19 levels of single donors were 0.10 eV from measured ones on average, or 32% of their mean depth. It gave no value for 1 more, which may be the harder ones. The tests of the method as it's run here weren't blind: the calculation, and our rules for which values count, were refined after results on those cases had been seen, though nothing was fitted to them. With an earlier build of VASP, no larger supercell and the atoms held, a blind test missed our pass mark on 20 donors, whose depths were 0.13 eV from measured ones on average (59% of the mean depth)."}, "values": {"host_band_gap_eV": 3.92, "stable_charges": [1, -1], "transition_levels": [{"charges": "+1/-1", "above_valence_band_eV": 2.49, "below_conduction_band_eV": 1.43}]}}, "DD-RSH-CAM": {"method": {"name": "DD-RSH-CAM supercell at one k-point, with the atoms relaxed from where r²SCAN left them after a search in PBEsol, and corrected for its size, with r²SCAN's changes of energy in a larger supercell of 130 atoms", "program": "Our DFT code, after the semilocal runs in VASP 6.6.1, with our own scripts for the search, the relaxations and the size correction", "known_error": "As it's run here, 20 levels of single donors were 0.15 eV from measured ones on average, or 50% of their mean depth, and mostly too deep. The tests of the method as it's run here weren't blind: the calculation, and our rules for which values count, were refined after results on those cases had been seen, though nothing was fitted to them. With an earlier build of VASP, no larger supercell and the atoms held, a blind test missed our pass mark on 17 donors, whose depths were 0.19 eV from measured ones on average (79% of the mean depth)."}, "values": {"host_band_gap_eV": 4.42, "stable_charges": [1, -1], "transition_levels": [{"charges": "+1/-1", "above_valence_band_eV": 2.7, "below_conduction_band_eV": 1.72}]}}}, "agreement": "The functionals r²SCAN, HSE06 and DD-RSH-CAM agree that this defect can turn positive (a donor level) or negative (an acceptor level), and that it is stable at a charge of +1 and −1. A level counts here however deep it is, and needn't dope the crystal. The one level that can be compared is (+1/−1): r²SCAN, HSE06 and DD-RSH-CAM put it 67%, 64% and 61% of the way up their gaps, and differ by 6% of the gap. These results aren't independent: the hybrids start from r²SCAN's structures and spins, or from each other's, and try no other charge, and r²SCAN takes HSE06's band edges.", "formation_energy_from_the_elements_in_mid_gap": {"about": "The guest comes from its element at 0 K, and any atom that it replaces returns to its own, so no compound limits their chemical potentials. The Fermi level is in the middle of HSE06's gap, and each method has its own lowest charge there. The elements have r²SCAN's structures and magnetic orders in each method, but for weak moments and moves worth under 0.05 eV, and any change that r²SCAN found in a larger supercell is added in each. Unless it's noted otherwise, the r²SCAN and rev-vdW-DF2 values are VASP's, shifted by our DFT code's difference from it on single points in r²SCAN. The HSE06 value comes from the same code and supercells as its levels, with no dispersion forces. The rev-vdW-DF2 value comes from single points in VASP on r²SCAN's structures and spins, at each charge within 0.5 eV of the lowest in r²SCAN. HSE06's and rev-vdW-DF2's formation energies haven't been checked against measurements. HSE06's value rests on elemental Ti, and a hybrid is poorly suited to a metal with partly filled d bands.", "r²SCAN": {"program": "VASP, shifted towards our DFT code", "charge": 1, "energy_eV": 6.53}, "HSE06": {"program": "our DFT code", "charge": 1, "energy_eV": 6.55, "by_charge_with_fermi_level_at_valence_band_top_eV": {"+1": 4.59, "−1": 9.58}}, "rev-vdW-DF2": {"program": "VASP, shifted towards our DFT code", "charge": 1, "energy_eV": 6.26}, "agreement": {"on_the_sign": "they agree", "spread_eV": 0.29, "spread_as_percent_of_the_mean_size": 4}}, "explaining_quantities": {"about": "These are for the first supercell, and the charges that came out stable, except those whose energy is only an estimate. Each functional relaxes from the last one's structure, and stops once it's predicted to gain under 8 meV more (16 in r²SCAN, after its first step), so distances may be a few hundredths of an Å off its own minimum, or still the last one's. One k-point can split bonds that should be equal, by as much as 6% for a soft centre in a narrow gap, and so a splitting of that size doesn't show a real distortion. A guest's move off its site may be false too. Orbitals are Kohn–Sham ones at the supercell's one k-point, which misses the band edges, and count from that functional's own valence-band top with no correction for the cell's charge, so they aren't transition levels. The nearest atoms needn't all be bonded.", "host_band_edges_on_r²SCAN's_structure_with_the_mean_potentials_aligned": {"r²SCAN": {"valence_band_top_eV": 0.0, "conduction_band_bottom_eV": 2.99}, "HSE06": {"valence_band_top_eV": -0.43, "conduction_band_bottom_eV": 3.45}}, "host_static_permittivity_in_r²SCAN_principal_values": [30.0, 177.4, 177.4], "r²SCAN": {"moments_and_shares": "within VASP's atomic spheres", "nearest_atoms_of_the_replaced_atom_Å": {"O": [1.9, 1.9, 1.9, 2.07, 2.07, 2.07]}, "by_charge": {"+1": {"nearest_atoms_Å": {"O": [1.83, 1.83, 1.84, 1.9, 1.91, 1.91]}, "guest_off_its_site_Å": 0.1, "largest_move_of_a_host_atom_Å": 0.13, "the_cell's_moment_μB": 0, "highest_filled_orbital": {"eV": -0.27, "percent_on_the_guest": 0}, "lowest_empty_orbital": {"eV": 3.07, "percent_on_the_guest": 0}}, "-1": {"nearest_atoms_Å": {"O": [1.84, 1.87, 1.91, 2.35, 2.36, 2.52]}, "guest_off_its_site_Å": 0.29, "largest_move_of_a_host_atom_Å": 0.51, "the_cell's_moment_μB": 0, "highest_filled_orbital": {"eV": 1.02, "percent_on_the_guest": 28}, "lowest_empty_orbital": {"eV": 3.15, "percent_on_the_guest": 0}}}}, "HSE06": {"moments_and_shares": "Hirshfeld's and Voronoi's, in our DFT code", "nearest_atoms_of_the_replaced_atom_Å": {"O": [1.88, 1.88, 1.89, 2.09, 2.09, 2.09]}, "by_charge": {"+1": {"nearest_atoms_Å": {"O": [1.82, 1.82, 1.82, 1.92, 1.92, 1.92]}, "guest_off_its_site_Å": 0.12, "largest_move_of_a_host_atom_Å": 0.13, "the_cell's_moment_μB": 0, "highest_filled_orbital": {"eV": -0.27, "percent_on_the_guest": 0}, "lowest_empty_orbital": {"eV": 4.07, "percent_on_the_guest": 0}}, "-1": {"nearest_atoms_Å": {"O": [1.81, 1.83, 1.84, 2.48, 2.54, 2.58]}, "guest_off_its_site_Å": 0.38, "largest_move_of_a_host_atom_Å": 0.51, "the_cell's_moment_μB": 0, "highest_filled_orbital": {"eV": 0.68, "percent_on_the_guest": 30}, "lowest_empty_orbital": {"eV": 4.11, "percent_on_the_guest": 0}}}}, "DD-RSH-CAM": {"moments_and_shares": "Hirshfeld's and Voronoi's, in our DFT code", "nearest_atoms_of_the_replaced_atom_Å": {"O": [1.88, 1.88, 1.88, 2.09, 2.09, 2.1]}, "by_charge": {"+1": {"nearest_atoms_Å": {"O": [1.8, 1.8, 1.81, 1.91, 1.92, 1.92]}, "guest_off_its_site_Å": 0.13, "largest_move_of_a_host_atom_Å": 0.14, "the_cell's_moment_μB": 0, "highest_filled_orbital": {"eV": -0.26, "percent_on_the_guest": 0}, "lowest_empty_orbital": {"eV": 4.73, "percent_on_the_guest": 1}}, "-1": {"nearest_atoms_Å": {"O": [1.78, 1.8, 1.82, 2.53, 2.59, 2.62]}, "guest_off_its_site_Å": 0.43, "largest_move_of_a_host_atom_Å": 0.48, "the_cell's_moment_μB": 0, "highest_filled_orbital": {"eV": 0.62, "percent_on_the_guest": 33}, "lowest_empty_orbital": {"eV": 4.78, "percent_on_the_guest": 0}}}}}, "structure": {"host": {"relaxed_in": "r²SCAN", "relaxed_by": "our DFT code", "cell": {"a": 5.734, "c": 14.243}, "sites": [["Pb", "3a", 0, 0, 0], ["Pb", "3a", 0, 0, 0.4975], ["Zr", "3a", 0, 0, 0.7297], ["Ti", "3a", 0, 0, 0.2297], ["O", "9b", 0.1667, 0.8333, 0.2936], ["O", "9b", 0.1768, 0.8232, 0.7988]], "starting_structure": "a calculated one from the Materials Project"}, "defect_in_r²SCAN": {"supercell_vectors_Å": [[5.734, -6.621, -4.748], [-2.867, 8.276, -4.748], [5.734, 6.621, 4.748]], "the_16_nearest_atoms_from_the_guest_by_charge_Å": {"+1": [["O", 1.35, -0.77, 0.97], ["O", 0.0, 1.56, 0.97], ["O", -1.35, -0.78, 0.97], ["O", 0.0, -1.48, -1.19], ["O", -1.29, 0.74, -1.19], ["O", 1.29, 0.75, -1.19], ["Pb", 0.01, 0.01, -3.31], ["Pb", 0.0, 3.36, -0.85], ["Pb", 2.92, -1.68, -0.85], ["Pb", -2.91, -1.69, -0.85], ["Pb", 0.0, -3.3, 1.54], ["Pb", -2.87, 1.65, 1.55], ["Pb", 2.87, 1.66, 1.56], ["Pb", 0.01, 0.01, 3.9], ["Zr", 0.0, -3.29, -2.25], ["Zr", -2.85, 1.64, -2.26]], "-1": [["O", 0.12, -1.32, -1.27], ["O", 1.47, -0.67, 0.95], ["O", -1.38, -0.94, 0.93], ["O", -1.65, 0.77, -1.49], ["O", 1.22, 1.27, -1.57], ["O", -0.43, 2.27, 1.02], ["Pb", -2.88, -1.36, -1.02], ["Pb", -0.1, 0.37, -3.33], ["Pb", -0.01, -3.05, 1.48], ["Pb", 2.98, -1.35, -0.99], ["Pb", -0.05, 3.42, -0.93], ["Pb", -2.78, 2.01, 1.41], ["Pb", 2.92, 1.93, 1.47], ["Pb", -0.06, 0.29, 3.79], ["Zr", 0.01, -3.07, -2.37], ["Zr", 2.84, -1.41, 2.4]]}}}, "notes": {"on all the methods": ["Charges from +1 to −1 were calculated, in a supercell of 60 atoms whose images lie 10.0 Å apart. There, at one mean-value k-point, away from Γ, VASP relaxed 33 defect structures with PBEsol, and then, with r²SCAN, the best at each charge that the defect held. A relaxation stops, often at its first step in the second functional, once it is predicted to gain under 4 meV more in the first or 8 meV in the second (16 after its first step), and that gain is counted. One that runs out of steps may have up to 50 meV left. The size correction (after Kumagai and Oba) uses a static permittivity of 30 to 177 by axis. Of the structures in PBEsol, 16 began from random distortions, at charges of +1 and −1. Where PBEsol left other forms near the best there, the lowest few were relaxed in r²SCAN too. Last, four in PBEsol began from the best structure of a nearby charge. That stage found no clearly lower state that is counted. Since the first supercell's size can decide between close structures, one more of them, at a charge of −1, was relaxed in r²SCAN in a larger one too. No clearly lower state came of that.", "Only the nearest neighbours are listed, so longer bonds may be left out.", "Every value leaves out spin–orbit coupling, which in r²SCAN narrows the host's gap by 0.03 eV (1%).", "The host was relaxed with its symmetry kept. On a coarser k-mesh that both codes took, VASP's gap with the supercell's PAW files differs from our DFT code's in HSE06 by −0.056 eV (−1.4%), and in DD-RSH-CAM by +0.013 eV (+0.3%). The conduction-band bottom is set by our DFT code's gap, so depths below it from VASP's cells would change by as much against VASP's own.", "DD-RSH-CAM's share of exact exchange comes from the electronic permittivity in r²SCAN, and wasn't made self-consistent. Fitted to the screening in the random-phase approximation on r²SCAN's bands, its inverse range is 1.40 Å⁻¹.", "The search can still miss a lower structure. In 91 settled defects of a random sample, twelve further random starting structures at each charge that they held lowered the least energy at some Fermi level by over 0.1 eV in 11, in r²SCAN's first supercell. The median of those falls was 0.4 eV (17% of the gap), and the largest 1.9 eV. Counting unstable charges too, 27 of 424 states fell by over 0.1 eV. This record's values include no such further random structures.", "To scale any error here, 0.1 eV is 2.6% of this crystal's gap in HSE06. The tests and other runs of ours that the methods' notes cite mostly used earlier builds of the programs."], "on r²SCAN": ["Aligned by the mean electrostatic potential, HSE06's valence-band top lies 0.43 eV below r²SCAN's, and its conduction-band bottom 0.46 eV above r²SCAN's, whose gap is 2.99 eV with the supercell's settings. Unless it is said below, a deep level stays put while those edges move, so its depth changes by that edge's shift.", "With r²SCAN, VASP also relaxed the states that are stable or nearly so in a larger supercell, of 130 atoms whose images lie 12.8 Å apart, and corrected them likewise. That changed their energies by +0.04 eV at +1, −0.03 eV at 0 and −0.08 eV at −1. The results include those changes, while the structures are the first cell's. Any other charge takes the change of the nearest one that was repeated. Counting from the valence-band top, the first cell alone gave (+1/−1) at 2.66 eV.", "The level (+1/−1) takes more than one electron at once (negative U), and there the charge 0 lies 0.64 eV higher.", "At a charge of +1, it has 6 O at 1.83 to 1.91 Å, where Ti had 6 O at 1.89 to 2.09 Å. At a charge of −1, it has 3 O at 1.84 to 1.91 Å, where Ti had 6 O at 1.89 to 2.09 Å (of which 3 O are now 2.35 to 2.52 Å away), and lies 0.3 Å off the site.", "These energies put the crystal 31 meV per atom above its competing phases of other formulas, so it is taken as level with them, which narrows the chemical potentials' range or fixes them.", "O₂ is taken as no richer than at 1000 K and 1 bar, and all else is at 0 K. With the Fermi level less than 0.92 eV above the valence-band top its energy is below zero, so it would form until it had pushed the Fermi level back.", "In such a compound of Pb and Ti, HSE06's gap may be too wide as well as too narrow, and the levels' depths err with it. The edges' error also passes into the formation energies of charged states, and of those with a shallow or localised carrier.", "The chemical potentials rest on energies at 0 K in r²SCAN, by our DFT code, of the elements, the host and any competing phases, each relaxed within its symmetry and searched for lower magnetic states in small cells. Those phases were picked from lists of known and predicted crystals by earlier calculations and learned potentials' estimates, so one may have been missed. Unmeasured cells that seem to be only the host with a little of the guest weren't counted."], "on HSE06": ["Our DFT code then relaxed the perfect cell and four of the defect's structures in HSE06, on the same lattice. The perfect cell's atoms moved by up to 0.04 Å, which gained 0.07 eV, and the defect's structures were given the same moves beforehand. The valence-band top and the gap of 3.92 eV are HSE06's by our DFT code for the crystal's own cell, whose atoms were relaxed likewise, but on a k-mesh and with its symmetry kept. That widened the gap by 0.04 eV.", "At each structure's end our DFT code searched for a lower electronic state, with the net spin free. The atoms were held in that search, so it can miss a state that is lower only once they have moved. For the states that count it found none more than 0.03 eV lower.", "With r²SCAN, VASP also relaxed the states that are stable or nearly so in a larger supercell, of 130 atoms whose images lie 12.8 Å apart, and corrected them likewise. That changed their energies by +0.04 eV at +1, −0.03 eV at 0 and −0.08 eV at −1. HSE06 wasn't run in that cell, and its energies at those charges are given the same changes. Any other charge takes the change of the nearest one that was repeated.", "As the Fermi level rises through the gap, the defect's charge goes from +1 to −1. (+1/−1) lies 2.49 eV above the valence-band top and 1.43 eV below the conduction-band bottom. It takes more than one electron at once (negative U), and there the charge 0 lies 0.69 eV higher.", "Counting from the valence-band top, the study from r²SCAN's energies, in HSE06's gap of 3.88 eV on r²SCAN's structure, has (+1/−1) at 2.60 eV.", "At a charge of +1, it has 6 O at 1.82 to 1.92 Å, where Ti had 6 O at 1.87 to 2.11 Å. At a charge of −1, it has 3 O at 1.83 Å, where Ti had 6 O at 1.87 to 2.11 Å (of which 3 O are now 2.48 to 2.58 Å away), and lies 0.4 Å off the site.", "The defect's own relaxation in HSE06 gained 0.02 eV at +1, 0.01 eV at 0 and 0.15 eV at −1.", "In such a compound of Pb and Ti, HSE06's gap may be too wide as well as too narrow, and the levels' depths err with it."], "on DD-RSH-CAM": ["Our DFT code then relaxed the perfect cell and four of the defect's structures in DD-RSH-CAM, on the same lattice. The perfect cell's atoms moved by up to 0.06 Å, which gained 0.17 eV, and the defect's structures were given the same moves beforehand. The valence-band top and the gap of 4.42 eV are DD-RSH-CAM's by our DFT code for the crystal's own cell, whose atoms were relaxed likewise, but on a k-mesh and with its symmetry kept. That widened the gap by 0.05 eV. DD-RSH-CAM's share of exact exchange falls from 100% at short range to 16% at long range, which is the inverse of the crystal's electronic permittivity, and is half way between at 0.3 Å. Where a band edge is made of d levels whose shell isn't full, DD-RSH-CAM's gap can be far too wide: by 1 to 3 eV in the monoxides from MnO to NiO (Liu et al., 2020, J. Phys.: Condens. Matter 32, 015502). In our tests it is 0.7 eV too wide in TiO₂, whose shell is empty, and in LiCoO₂, whose cobalt has no moment, it is 6.5 eV where HSE06 gives 4.2.", "At each structure's end our DFT code searched for a lower electronic state, with the net spin free. The atoms were held in that search, so it can miss a state that is lower only once they have moved. For the states that count it found none more than 0.03 eV lower.", "With r²SCAN, VASP also relaxed the states that are stable or nearly so in a larger supercell, of 130 atoms whose images lie 12.8 Å apart, and corrected them likewise. That changed their energies by +0.04 eV at +1, −0.03 eV at 0 and −0.08 eV at −1. DD-RSH-CAM wasn't run in that cell, and its energies at those charges are given the same changes. Any other charge takes the change of the nearest one that was repeated.", "As the Fermi level rises through the gap, the defect's charge goes from +1 to −1. (+1/−1) lies 2.70 eV above the valence-band top and 1.72 eV below the conduction-band bottom. It takes more than one electron at once (negative U), and there the charge 0 lies 0.72 eV higher.", "Counting from the valence-band top, the study from r²SCAN's energies, in HSE06's gap of 3.9 eV, has (+1/−1) at 2.60 eV. That puts (+1/−1) 1.27 eV below HSE06's conduction-band bottom.", "At a charge of +1, it has 6 O at 1.80 to 1.92 Å, where Ti had 6 O at 1.86 to 2.11 Å. At a charge of −1, it has 3 O at 1.78 to 1.82 Å, where Ti had 6 O at 1.86 to 2.11 Å (of which 3 O are now 2.53 to 2.62 Å away), and lies 0.4 Å off the site.", "The defect's own relaxation in DD-RSH-CAM gained 0.04 eV at +1, 0.09 eV at 0 and 0.41 eV at −1."]}, "run_times": ["HSE06 single point, with a search for lower states, in our DFT code (60 atoms): 232 s on 8 vCPUs (AMD EPYC).", "HSE06 relaxation, with a search for lower states, in our DFT code, 6 runs (60 atoms): 218 to 833 s each on 8 vCPUs (AMD EPYC, Intel Xeon).", "HSE06 band edges of the host in our DFT code (10 atoms): 26 s on 16 vCPUs (AMD EPYC).", "HSE06 relaxation of the host's own cell in our DFT code (10 atoms): 149 s on 8 vCPUs (Intel Xeon).", "HSE06 band edges of the host in our DFT code (10 atoms): 80 s on 8 vCPUs (Intel Xeon).", "DD-RSH-CAM single point, with a search for lower states, in our DFT code (60 atoms): 562 s on 8 vCPUs (AMD EPYC).", "DD-RSH-CAM relaxation, with a search for lower states, in our DFT code, 6 runs (60 atoms): 348 to 1,585 s each on 8 vCPUs (AMD EPYC, Intel Xeon).", "DD-RSH-CAM band edges of the host in our DFT code (10 atoms): 46 s on 16 vCPUs (AMD EPYC).", "DD-RSH-CAM relaxation of the host's own cell in our DFT code (10 atoms): 126 s on 8 vCPUs (AMD EPYC).", "DD-RSH-CAM band edges of the host in our DFT code (10 atoms): 94 s on 8 vCPUs (AMD EPYC).", "HSE06 single point of a reference in our DFT code, 2 runs (2 atoms): 37 to 57 s each on 8 vCPUs (AMD EPYC).", "r²SCAN single point, with a search for lower states, in our DFT code, 3 runs (60 atoms): 35 to 49 s each on 8 vCPUs (AMD EPYC).", "r²SCAN single point of a reference in our DFT code, 2 runs (2 atoms): 6 s each on 8 vCPUs (AMD EPYC)."]}